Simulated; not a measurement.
{"formula": "TiAgAuZn", "space_group": "F-43m", "property": "optical response and colour of a metal", "method": {"name": "r²SCAN", "program": "dft", "known_error": "In our tests on 21 metals, its reflectance near 633 nm missed the measured one by 4 percentage points in the median, but by 19 to 28 in copper, TiN and AuAl₂, and in an earlier test by 38 in VN."}, "notes": ["The spectrum is that of independent particles, without local fields or spin–orbit coupling. The free electrons' damping isn't calculated, but taken as 0.1 eV. The transitions between bands are smeared by 0.1 eV, and their lifetimes, which would smooth peaks and dips, are left out.", "A reflectance is a flat surface's at normal incidence, and the colour is that of its mirror reflection in daylight. They and ε are means over polarisations. The film is free-standing and has that mean ε, and the sunlight is AM1.5G. The sphere is far smaller than the wavelength, and a value for a range is a mean over photon energy. The dip is the lowest clear local minimum from 390 to 750 nm, and its place is only rough.", "r²SCAN puts the filled d bands of Ag and Au too high, so any transitions from them begin too low, in a true metal by some tenths of an eV.", "The lowest plasmon is taken as the first energy at which ε₁ rises through zero with an ε₂ under 2, or under 5 if that zero is sharp. The strongest peak of energy loss can lie far higher. Over 8 eV ε₁ often grazes zero, so the plasmon can be many eV wide, and another zero could have counted. Its energy hasn't been tested against measurement."], "values": {"unscreened_plasma_energy_of_free_electrons_eV": 3.75, "lowest_plasmon_eV": 11.72, "interband_onset_eV": 0.32, "reflectance_percent": {"450 nm": 47, "550 nm": 39, "633 nm": 43, "650 nm": 46}, "permittivity_at_633_nm": {"ε1": 1.1, "ε2": 12}, "dip_in_reflectance": {"wavelength_nm": 390, "reflectance_percent": 34}, "interband_ε2": {"0.5 eV": 17, "0.75 eV": 48, "1 eV": 46, "1.25 eV": 26, "1.5 eV": 16, "2 eV": 11, "3 eV": 11, "5 eV": 11}, "colour_CIELAB": {"L*": 70, "a*": 4, "b*": -6, "C*": 7}, "sunlight_absorbed_by_an_opaque_piece_percent": 48, "daylight_through_a_10_nm_film_percent": 35, "absorption_of_a_small_sphere_in_water_um2_per_um3": {"400 to 700 nm": 15, "700 to 1350 nm": 6.6}, "mean_interband_ε2_from_800_to_2500_nm": 34}, "structure": {"cell": {"a": 6.359}, "sites": [["Ti", "4a", 0, 0, 0], ["Ag", "4c", 0.25, 0.25, 0.25], ["Au", "4d", 0.75, 0.75, 0.75], ["Zn", "4b", 0.5, 0.5, 0.5]], "relaxed_in": "r²SCAN", "starting_structure": "a calculated one from the Alexandria database"}, "ground_state": {"method": "r²SCAN", "program": "dft", "energy_above_hull_meV_per_atom": 88, "magnetic_order": "none"}, "notes_on_the_results": {"notes": ["The mean ε₁ first rises through zero at 0.47 eV, but with an ε₂ of 25 that is too damped to count as a plasmon. The lowest zero that is sharp, or has little loss, is the plasmon at 11.72 eV.", "Up to 8 eV, the mean ε₂ of the transitions between bands has local peaks of 51 at 0.9 eV, 17 at 2.8 eV, 19 at 3.6 eV and 12 at 5.6 eV. It first reaches 1 at 0.32 eV. A clear window, in which it stays under 1 just above the plasmon, is looked for only where the plasmon lies under 5 eV.", "Between 0.5 and 5 eV, a small sphere of it in water absorbs with its most prominent peak at 3.01 eV, where its cross-section for each volume is 25 μm² per μm³ and ε is 1.4 + 10i. By 5 eV that cross-section has risen further, to 45. The sphere's plasmon needs ε₁ near −3.5 and a small ε₂."]}, "run_times": {"this_property": ["r²SCAN single point with independent-particle optics (4 atoms, 1,024 k-points, 57 bands, k·p interpolation between the k-points): 35 s on 4 vCPUs (Intel Xeon)."]}}